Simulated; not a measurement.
{"formula": "TiMn2", "space_group": "P6_3/mmc", "property": "Bader charges", "method": {"name": "r²SCAN, with Bader's analysis of the density", "program": "our DFT code", "known_error": "In our tests on over 100 crystals, our DFT code's and VASP's mean charges of an element differed by 0.01 e in the median, and by about 0.3 e at most, in perchlorates, where our DFT code's match a calculation with all the electrons."}, "notes": ["Sites are numbered by element in the order of the structure's list, and are given only where an element's atoms differ by 0.05 e or more.", "A range is over the atoms of one site, which the magnetic order or its distortion makes unlike.", "A Bader charge is not an oxidation state: in a salt it's usually smaller, and in an alloy it also counts how the atoms share the space.", "Our own script averages the atoms' charges, and gives any maximum of the density on a bond between two like atoms of a non-metal or metalloid to those atoms.", "Electrons between the atoms, as in an electride, count as an atom's unless the density has a maximum there.", "The remaining notes are on the crystal's structure and ground state.", "r²SCAN can give a metal moments that are too large, or that the real one lacks, and can choose the wrong order."], "caution": "The crystal's structure or ground state is in some doubt; see the notes after the results.", "structure": {"cell": {"a": 4.985, "c": 7.91}, "sites": [["Ti", "4f", "1/3", "2/3", 0.0695], ["Mn", "2a", 0, 0, 0], ["Mn", "6h", 0.8277, 0.6554, 0.25]], "relaxed_in": "r²SCAN", "starting_structure": "a measured one from the Crystallography Open Database"}, "values": {"mean_charges_e": {"Ti": 1.19, "Mn": -0.59}, "charges_of_unlike_sites_e": {"Mn1": -0.59, "Mn2": {"from": -0.61, "to": -0.55}}, "mean_basin_volumes_Å3": {"Ti": 11.5, "Mn": 15.5}}, "ground_state": {"method": "r²SCAN", "program": "our DFT code", "energy_above_hull_meV_per_atom": 0, "magnetic_order": "antiferromagnetic"}, "notes_on_the_results": {"notes": ["The remaining notes are on the crystal's structure and ground state.", "Its volume ends 6% larger than in the measured structure from which it began, which is beyond the usual error.", "In its magnetic order, a distortion strains the crystal by up to 1.7% and shifts atoms by up to 0.09 Å, which is averaged out in the structure that is given."]}, "run_times": {"this_property": ["Our DFT code, r²SCAN single point with Bader charges (24 atoms, 280 k-points, spin-polarised): 85 s on 16 vCPUs (AMD EPYC)."]}}